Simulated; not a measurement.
{"property": "formation energy and charge levels of a defect in a 2D semiconductor or insulator", "host": "monolayer SnO (litharge type)", "formula": "SnO", "defect": "Sb on a site of Sn", "symbol": "Sb_Sn", "series": ["Atoms on a site of Sn, in monolayer SnO, with what is put in changing", "Monolayers with Sb on the site of a cation, with the host changing"], "method": "Plane-wave PAW DFT in our DFT code, on a free-standing monolayer that repeats only in its plane, with no symmetry and no vibrations. r²SCAN+rVV10 made 84 rough relaxations in a cell of 64 sites at one k-point, from different sites, remade bonds, random moves and net spins, and from the lowest neutral shapes among 120 relaxations in the learned potential PET-MAD and in another. r²SCAN+rVV10 relaxed the lowest few at each charge in the main cell of 100 sites at Γ, and HSE06, which has no dispersion here, relaxed the lowest few of those, and each charge's shape at the next. r²SCAN+rVV10 also tried HSE06's lowest. rev-vdW-DF2 relaxed only r²SCAN+rVV10's lowest, or failing that HSE06's. Each of these three functionals has its own lattice, which is held. Forces were brought under 0.025 eV/Å. The charges from −2 to +2 were tried. The screened hybrid is a single point on HSE06's structure. It is r²SCAN with a share of exact exchange that follows the sheet's calculated screening, from 21% at short range to 100% at long range. Spin–orbit coupling is only in the values that name it, which are single points with any moment along the normal. Each listed charge's lowest state in the main cell was tested by our DFT code's search for lower electronic states. A charged cell is corrected to a lone defect by our own form of the dielectric-slab correction (after Komsa and others, Phys. Rev. X 4, 031044), with r²SCAN+rVV10's static polarisabilities and the far atoms' potentials.", "lab_check_and_known_error": "This kind missed its lab check for levels, sites and ionisation energies, and passed it for the type of doping. The levels were measured by tunnelling in Mo and W dichalcogenides on substrates, while these sheets are free, and are themselves uncertain by 0.1 to 0.35 eV. With spin–orbit shifts added, HSE06's one-electron levels missed 21 measured depths by 0.30 eV on average (14% of the gap, against a mark of 10%), mostly by being shallower, and ordered 87% of clearly different pairs rightly. Its charge transition levels missed 12 by 0.29 eV (15%), the screened hybrid's by 0.27 (14%), and both ordered only 55% rightly. HSE06 had the measured type of doping in 24 of 26 cases, and the site, shape or spin in 10 of 14, some of them measured on thicker crystals, and two hosts' ionisation energies missed by 3% on average. Before doubtful measurements were set aside those were 25 of 29, 10 of 15 and, for three hosts, 6%. No formation energy was checked against a measurement. In r²SCAN+rVV10, and mostly in Mo and W dichalcogenides, a cell about twice as large moved formation energies and levels by 0.02 eV on average (under 1% of the mean energy or gap), though a shallow carrier's can move by 0.2. In that functional VASP repeated 49 formation energies to 0.02 eV on average (0.7% of their mean size), and 99 levels to under 0.01 eV (0.3% of the gap). In 59 cases from across this kind, a search with three times the starts found an HSE06 state that was over 0.1 eV lower (4% of a typical gap) at 10 of 195 charges, by up to 0.85 eV, though at none in a Mo or W dichalcogenide.", "definitions": "A defect counts as named while its guests stay near their sites and no other atom leaves its own by most of a bond. Other defects of the same atoms, such as swaps, weren't searched in full. Charge transition levels are thermodynamic, between the lowest shapes and spins found at each charge, and include the weakly screened energy of charging a sheet in vacuum. Of the band gaps, only the screened hybrid's and G₀W₀'s have that energy too, so a level just beyond another method's edge (a negative depth) can be inside a free sheet's gap. The screened hybrid's depths can be a few tenths of an eV too large, as its gap is mostly wider than G₀W₀'s and lacks spin–orbit coupling. A substrate or a dielectric would narrow the gap, and make donors and acceptors shallower. A carrier spreads over the cell if its mean weight on the outer half of the atoms is over 60% of that on all. A charge that is only such a carrier isn't counted, and a method that doesn't hold a charge has no value for its levels. A defect that is positive at mid-gap acts as a donor, and one that is negative as an acceptor, while a neutral one may still be a deep trap. There two charges are given where a level lies within 0.1 eV, and a neutral defect's spread carrier counts as given up. The screening length is 2π times the in-plane polarisability. One-electron levels are Kohn–Sham eigenvalues above that method's valence band, aligned by the far atoms with no charge correction. They're among the ten bands on either side of the last filled one, less those that spread over the cell. Without spin or spin–orbit coupling each holds two electrons. HSE06's solid reservoirs have r²SCAN+rVV10's cells, which are scaled to its own minimum unless they hold layers, chains or molecules. In a limit that is rich in one of the host's elements, the monolayer sets the other's, and no further compound is considered. A method in which the monolayer is unstable against its elements has no such limits. Heights count from the bent sheet, and nearest atoms are in Å from the defect's middle, with z along the normal. Moments are Hirshfeld's. A small v is a vacancy.", "notes": ["The defects' structures include a slight distortion of the whole sheet.", "At the charge +2, r²SCAN+rVV10 didn't hold a further hole at the defect.", "The charge -3 wasn't tried, and may be stable too.", "In HSE06 the charge -2 is stable over less than 0.15 eV, which is within the method's error."], "host_values": {"lattice_constants_Å": {"HSE06": [3.778], "r²SCAN+rVV10": [3.755], "rev-vdW-DF2": [3.815]}, "bonds_in_HSE06_Å": {"Sn–O": [2.22]}, "band_gap_eV": {"HSE06": 3.99, "screened hybrid": 5.62, "r²SCAN+rVV10": 3.42, "rev-vdW-DF2": 3.05, "r²SCAN+rVV10 with spin–orbit coupling": 3.41, "G₀W₀ from r²SCAN, on HSE06's structure": 5.5}, "valence_band_from_the_vacuum_eV": {"HSE06": -6.1, "screened hybrid": -7.05, "r²SCAN+rVV10": -5.85, "rev-vdW-DF2": -5.58, "r²SCAN+rVV10 with spin–orbit coupling": -5.86}, "static_screening_length_in_r²SCAN+rVV10_Å": 35.6, "carriers_trapped_by_the_perfect_sheet": {"about": "In the same cells and methods, the sheet with no defect was searched for a pair of holes or of electrons that traps itself, from joined atoms and broken bonds, and in HSE06 for a single carrier, from a few distortions. A positive depth means that they are lower trapped than in the band, and a negative one that the state is metastable. No barrier to trapping was calculated, and none of this was checked against a measurement.", "states": [{"carriers": "an electron", "structure_in_HSE06": "Of the host's atoms, these have drawn apart: O–Sn from 2.22 to 3.40 Å (×2). The sheet bends by 0.2 Å across the cell. The largest moment is 0.62 μB, on Sn.", "transition": "(0/-1)", "below_the_conduction_band_eV": {"HSE06": 0.28, "screened hybrid": 0.99}}, {"carriers": "two electrons", "structure_in_HSE06": "Of the host's atoms, these have drawn together: Sn–Sn from 3.78 to 2.96 Å. Of the host's atoms, these have drawn apart: O–Sn from 2.22 to 3.37 Å (×2) and O–Sn from 2.22 to 3.41 Å (×2). The sheet bends by 0.2 Å across the cell.", "transition": "(0/-2)", "below_the_conduction_band_eV": {"HSE06": 0.14, "screened hybrid": 0.84, "r²SCAN+rVV10": -0.21}}, {"carriers": "a hole", "structure_in_HSE06": "No bond is made or broken. The largest moment is 0.52 μB, on Sn.", "transition": "(+1/0)", "above_the_valence_band_eV": {"HSE06": 0.01, "screened hybrid": 0.78}}, {"carriers": "two holes", "structure_in_HSE06": "One O lies 0.25 Å from the sheet's middle plane, with 1 O at 1.45 Å and 2 Sn at 2.18 and 2.20 Å. A site of O is empty, and around it Sn–Sn is 3.74, 3.85, 3.89, 4.02, 4.16 and 4.33 Å, against 3.54 and 3.78 Å in the perfect sheet. Of the host's atoms, these have drawn apart: O–Sn from 2.22 to 2.68 Å and O–Sn from 2.22 to 2.90 Å. The sheet bends by 0.3 Å across the cell.", "transition": "(+2/0)", "above_the_valence_band_eV": {"HSE06": -1.02, "screened hybrid": -0.39, "r²SCAN+rVV10": -1.55}}]}, "formation_energy_eV_per_formula_unit": {"HSE06": -2.35, "r²SCAN+rVV10": -2.63, "rev-vdW-DF2": -2.62}}, "formation_energy_when_neutral_eV": {"from solid Sb (R-3m) and α-Sn": {"HSE06": 1.75, "r²SCAN+rVV10": 1.83, "rev-vdW-DF2": 1.8}, "on the two limits": "They are lower bounds, since a guest's own compounds with the host's elements may form first, which can raise them by several eV.", "Sn-rich, with Sb from solid Sb (R-3m)": {"HSE06": 1.75, "r²SCAN+rVV10": 1.83, "rev-vdW-DF2": 1.8}, "O-rich, with Sb from solid Sb (R-3m)": {"HSE06": -0.6, "r²SCAN+rVV10": -0.8, "rev-vdW-DF2": -0.82}}, "charge_with_the_Fermi_level_at_mid_gap": {"HSE06": "+1", "screened hybrid": "+1", "r²SCAN+rVV10": "+1", "rev-vdW-DF2": "+1"}, "charges_stable_within_the_gap": {"HSE06": [1, -1, -2], "screened hybrid": [1, -1, -2]}, "charge_transition_levels": [{"transition": "(+1/0)", "from_the_vacuum_eV": {"HSE06": -3.5, "screened hybrid": -3.62, "r²SCAN+rVV10": -3.69, "rev-vdW-DF2": -3.54, "r²SCAN+rVV10 with spin–orbit coupling": -3.71}, "above_the_valence_band_eV": {"HSE06": 2.6, "screened hybrid": 3.44, "r²SCAN+rVV10": 2.17, "rev-vdW-DF2": 2.04, "r²SCAN+rVV10 with spin–orbit coupling": 2.15}, "below_the_conduction_band_eV": {"HSE06": 1.39, "screened hybrid": 2.18, "r²SCAN+rVV10": 1.25, "rev-vdW-DF2": 1.01, "r²SCAN+rVV10 with spin–orbit coupling": 1.26}, "notes_on_the_results": {"caution": ["In HSE06 the charge 0 is never the lowest (negative U)."]}}, {"transition": "(0/-1)", "from_the_vacuum_eV": {"HSE06": -3.61, "screened hybrid": -3.74, "r²SCAN+rVV10": -3.5, "rev-vdW-DF2": -3.48, "r²SCAN+rVV10 with spin–orbit coupling": -3.53}, "above_the_valence_band_eV": {"HSE06": 2.49, "screened hybrid": 3.32, "r²SCAN+rVV10": 2.35, "rev-vdW-DF2": 2.1, "r²SCAN+rVV10 with spin–orbit coupling": 2.33}, "below_the_conduction_band_eV": {"HSE06": 1.5, "screened hybrid": 2.3, "r²SCAN+rVV10": 1.06, "rev-vdW-DF2": 0.94, "r²SCAN+rVV10 with spin–orbit coupling": 1.07}, "notes_on_the_results": {"caution": ["In HSE06 the charge 0 is never the lowest (negative U)."]}}, {"transition": "(-1/-2)", "from_the_vacuum_eV": {"HSE06": -2.58, "screened hybrid": -2.82, "r²SCAN+rVV10": -2.69, "rev-vdW-DF2": -2.45, "r²SCAN+rVV10 with spin–orbit coupling": -2.73}, "above_the_valence_band_eV": {"HSE06": 3.52, "screened hybrid": 4.23, "r²SCAN+rVV10": 3.16, "rev-vdW-DF2": 3.13, "r²SCAN+rVV10 with spin–orbit coupling": 3.13}, "below_the_conduction_band_eV": {"HSE06": 0.47, "screened hybrid": 1.39, "r²SCAN+rVV10": 0.26, "rev-vdW-DF2": -0.08, "r²SCAN+rVV10 with spin–orbit coupling": 0.27}, "notes_on_the_results": {"caution": ["In HSE06 the perfect sheet's own level for trapped electrons is deeper than this one or within 0.2 eV of it, so in this step the defect holds them little better, if at all."]}}, {"transition": "(+1/-1)", "from_the_vacuum_eV": {"HSE06": -3.55, "screened hybrid": -3.68, "r²SCAN+rVV10": -3.59, "rev-vdW-DF2": -3.51, "r²SCAN+rVV10 with spin–orbit coupling": -3.62}, "above_the_valence_band_eV": {"HSE06": 2.55, "screened hybrid": 3.38, "r²SCAN+rVV10": 2.26, "rev-vdW-DF2": 2.07, "r²SCAN+rVV10 with spin–orbit coupling": 2.24}, "below_the_conduction_band_eV": {"HSE06": 1.45, "screened hybrid": 2.24, "r²SCAN+rVV10": 1.16, "rev-vdW-DF2": 0.98, "r²SCAN+rVV10 with spin–orbit coupling": 1.17}}], "agreement_of_the_methods": "HSE06, r²SCAN+rVV10 and rev-vdW-DF2 agree on the sign of the formation energy from the elements, and span 0.08 eV, or 4% of the largest. HSE06, screened hybrid, r²SCAN+rVV10 and rev-vdW-DF2 agree on its charge at mid-gap. From the vacuum, the 4 functionals' (+1/0) levels span 0.19 eV, or 5% of HSE06's gap. From the vacuum, the 4 functionals' (0/-1) levels span 0.26 eV, or 7% of HSE06's gap. From the vacuum, the 4 functionals' (-1/-2) levels span 0.37 eV, or 9% of HSE06's gap. From the vacuum, the 4 functionals' (+1/-1) levels span 0.17 eV, or 4% of HSE06's gap.", "states": [{"charge": 1, "method": "HSE06", "net_spin_μB": 0, "structure": "One Sb lies 0.19 Å inwards from a site of Sn, with 4 O at 2.01 (×2) and 2.12 (×2) Å.", "Bader_charges_e": ["Sb +1.91"], "one_electron_levels_in_the_gap_eV": {"HSE06": ["3.82 (×2): empty, 59% on Sn, 30% on O, 12% on Sb"], "r²SCAN+rVV10 with spin–orbit coupling": ["3.17 (×2): empty", "3.22 (×2): empty", "3.40 (×2): empty"]}, "charge_correction_eV": 0.75, "nearest_atoms": ["Sb 0.00 0.00 0.93", "O 1.65 0.07 -0.21", "O -1.66 -0.07 -0.21", "O -0.08 1.96 0.12", "O 0.08 -1.96 0.11"]}, {"charge": 0, "method": "HSE06", "net_spin_μB": 1, "structure": "One O lies 0.81 Å along the normal and 0.69 Å sideways from a site of O, with 3 Sn at 2.11 Å. One Sb lies 0.11 Å outwards and 0.26 Å sideways from a site of Sn, with 3 O at 2.04 (×2) and 2.30 Å. Those two sites are 2.22 Å apart. The sheet bends by 0.2 Å across the cell.", "largest_moments_μB": ["Sb 0.56", "Sn 0.13", "O 0.06"], "Bader_charges_e": ["O -1.35", "Sb +1.32"], "one_electron_levels_in_the_gap_eV": {"HSE06": ["1.72: up, filled, 49% on Sb, 28% on O, 22% on Sn", "3.70: up, empty, 46% on Sn, 29% on O, 25% on Sb", "0.06: down, filled, 59% on Sn, 41% on O", "3.22: down, empty, 42% on Sb, 31% on Sn, 27% on O", "3.81: down, empty, 53% on Sn, 29% on O, 19% on Sb"], "r²SCAN+rVV10 with spin–orbit coupling": ["0.06 (×2): filled", "1.63: filled", "2.68: empty", "3.07: empty", "3.20: empty", "3.40: empty"]}, "nearest_atoms": ["O 0.00 -1.00 -0.91", "Sb 0.00 1.31 1.23", "Sn 0.00 -2.14 0.85", "O -1.64 1.21 0.02", "O 1.64 1.21 0.02", "O 0.00 3.30 0.07", "Sn 1.99 -0.47 -1.37", "Sn -1.99 -0.47 -1.37", "O 2.13 -2.24 -0.08", "O -2.13 -2.24 -0.08", "O 0.00 -4.04 -0.27", "Sn 1.77 3.28 -1.20", "Sn -1.77 3.28 -1.20"], "next_states_found": [{"higher_by_eV": {"HSE06": 0.0}, "net_spin_μB": 1, "structure": "One Sb lies 0.39 Å outwards and 0.13 Å sideways from a site of Sn, with 2 O at 1.98 Å. From it, that site's other neighbours are 2 O at 3.15 and 3.21 Å. The sheet bends by 0.2 Å across the cell."}, {"higher_by_eV": {"HSE06": 0.04}, "net_spin_μB": 1, "structure": "One O lies 0.92 Å along the normal and 0.72 Å sideways from a site of O, with 1 Sb at 2.03 Å and 2 Sn at 2.17 Å. From it, that site's other neighbours are 1 Sn at 3.23 Å. One Sb lies 0.30 Å inwards and 0.17 Å sideways from a site of Sn, with 4 O at 2.03, 2.18 (×2) and 2.21 Å. Those two sites are 2.22 Å apart. The sheet bends by 0.2 Å across the cell."}]}, {"charge": -1, "method": "HSE06", "net_spin_μB": 0, "structure": "One O lies 0.88 Å along the normal and 0.83 Å sideways from a site of O, with 1 Sb at 2.04 Å and 2 Sn at 2.13 and 2.15 Å. From it, that site's other neighbours are 1 Sn at 3.61 Å. One O lies 0.71 Å along the normal and 1.15 Å sideways from a site of O, with 3 Sn at 2.08, 2.13 and 2.15 Å. One O lies 0.91 Å along the normal and 0.77 Å sideways from a site of O, with 3 Sn at 2.07 and 2.09 (×2) Å. From it, that site's other neighbours are 1 Sn at 3.59 Å. One Sb lies 0.19 Å inwards and 0.23 Å sideways from a site of Sn, with 2 O at 2.04 and 2.07 Å and 2 Sn at 3.06 and 3.24 Å. From it, that site's other neighbours are 1 O at 2.67 Å. Of the host's atoms, these have drawn apart: O–Sn from 2.22 to 3.16 Å. The sheet bends by 0.2 Å across the cell.", "Bader_charges_e": ["O -1.33", "O -1.35", "O -1.34", "Sb +0.95"], "one_electron_levels_in_the_gap_eV": {"HSE06": ["0.08: filled, 60% on Sn, 40% on O", "0.13: filled, 59% on Sn, 40% on O", "1.15: filled, 40% on Sb, 37% on Sn, 22% on O", "3.51: empty, 51% on Sn, 32% on O, 17% on Sb", "3.76: empty, 62% on Sn, 27% on O, 11% on Sb", "3.93: empty, 68% on Sn, 29% on O"], "r²SCAN+rVV10 with spin–orbit coupling": ["0.11 (×2): filled", "0.14 (×2): filled", "1.09 (×2): filled", "2.98 (×2): empty", "3.27 (×2): empty"]}, "charge_correction_eV": 0.69, "nearest_atoms": ["O -2.60 2.05 0.90", "O 1.13 -0.49 -0.83", "O 2.77 -1.93 0.87", "Sb -1.66 0.24 0.86", "Sn 0.12 1.33 -1.38", "Sn 3.85 -1.85 -0.92", "Sn 1.97 -0.03 1.08", "O -3.45 -0.22 -0.07", "Sn 0.28 -2.18 -1.70", "Sn -3.63 2.05 -0.96", "Sn 2.20 -3.92 1.24", "Sn -2.10 4.08 1.40", "O 0.65 -3.68 -0.24", "O -0.32 3.99 0.28", "O -3.91 4.00 -0.05", "O 3.97 -3.96 -0.08", "O 3.85 0.37 0.13", "O -1.47 -2.03 -0.54", "O 1.77 2.18 -0.34", "O 5.69 -1.74 0.12", "O -5.49 1.71 -0.01"], "next_states_found": [{"higher_by_eV": {"HSE06": 0.07}, "net_spin_μB": 0, "structure": "One Sb lies 0.56 Å outwards and 0.40 Å sideways from a site of Sn, with 2 O at 2.08 Å. From it, that site's other neighbours are 2 O at 3.58 Å. The sheet bends by 0.2 Å across the cell."}, {"higher_by_eV": {"HSE06": 0.18}, "net_spin_μB": 0, "structure": "One O lies 0.86 Å along the normal and 0.85 Å sideways from a site of O, with 3 Sn at 2.09 (×2) and 2.16 Å. One Sb lies 0.24 Å outwards and 0.58 Å sideways from a site of Sn, with 2 O at 2.05 Å and 1 Sn at 3.08 Å. From it, that site's other neighbours are 1 O at 2.94 Å. Those two sites are 2.22 Å apart. Of the host's atoms, these have drawn apart: O–Sn from 2.22 to 2.75 Å. The sheet bends by 0.3 Å across the cell."}]}, {"charge": -2, "method": "HSE06", "net_spin_μB": 1, "structure": "One O lies 1.00 Å along the normal and 0.86 Å sideways from a site of O, with 1 Sb at 2.03 Å and 2 Sn at 2.13 and 2.17 Å. From it, that site's other neighbours are 1 Sn at 3.37 Å. One O lies 0.53 Å along the normal and 1.05 Å sideways from a site of O, with 3 Sn at 2.09, 2.11 and 2.15 Å. One O lies 0.94 Å along the normal and 0.87 Å sideways from a site of O, with 3 Sn at 2.05, 2.09 and 2.11 Å. From it, that site's other neighbours are 1 Sn at 3.68 Å. One Sb lies 0.61 Å outwards and 1.10 Å sideways from a site of Sn, with 1 O at 2.03 Å and 1 Sn at 2.95 Å. From it, that site's other neighbours are 2 O at 3.51 and 3.97 Å. Of the host's atoms, these have drawn apart: O–Sn from 2.22 to 2.79 Å and O–Sn from 2.22 to 2.89 Å. The sheet bends by 0.3 Å across the cell.", "largest_moments_μB": ["Sb 0.76"], "Bader_charges_e": ["O -1.31", "O -1.36", "O -1.34", "Sb +0.30"], "one_electron_levels_in_the_gap_eV": {"HSE06": ["0.09: up, filled, 60% on Sn, 39% on O", "0.18: up, filled, 58% on Sn, 39% on O", "0.75: up, filled, 65% on Sb, 19% on O, 17% on Sn", "0.98: up, filled, 40% on Sb, 40% on Sn, 19% on O", "3.64: up, empty, 57% on Sn, 25% on O, 18% on Sb", "3.88: up, empty, 70% on Sn, 28% on O", "0.04 (×2): down, filled, 60% on Sn, 39% on O", "0.11: down, filled, 60% on Sn, 39% on O", "0.20: down, filled, 59% on Sn, 39% on O", "1.12: down, filled, 41% on Sb, 40% on Sn, 19% on O", "2.69: down, empty, 61% on Sb, 20% on Sn, 19% on O", "3.71: down, empty, 61% on Sn, 24% on O, 15% on Sb", "3.89: down, empty, 70% on Sn, 29% on O"], "r²SCAN+rVV10 with spin–orbit coupling": ["0.06 (×3): filled", "0.12 (×3): filled", "0.25 (×2): filled", "0.87: filled", "1.10: filled", "1.16: filled", "1.96: empty", "3.19: empty", "3.31: empty"]}, "charge_correction_eV": 2.87, "nearest_atoms": ["O -2.46 2.00 1.11", "O 1.21 -0.54 -0.57", "O 3.02 -2.03 0.92", "Sb -0.96 0.81 1.80", "Sn 0.17 1.33 -0.88", "Sn -3.44 1.70 -0.75", "Sn 2.23 -0.17 1.24", "Sn 4.03 -1.89 -0.91", "Sn 0.39 -2.13 -1.65", "Sn 2.36 -4.01 1.19", "Sn -2.00 4.09 1.45", "O 0.84 -3.70 -0.28", "O -3.71 -0.33 -0.06", "O 4.15 -4.03 -0.14", "O -3.71 3.96 0.06", "O -0.18 3.91 0.35", "O 4.05 0.29 0.21", "O 2.00 2.18 -0.25", "O -1.44 -2.27 -0.67", "O 5.91 -1.82 0.07", "O -5.41 1.76 0.18", "Sn 5.87 -3.89 1.19"]}], "lowest_neutral_shapes_of_the_search": [{"method": "r²SCAN+rVV10, roughly, in the small cell", "above_the_lowest_eV": 0.0, "net_spin_μB": 1, "structure": "One O lies 0.80 Å along the normal and 0.60 Å sideways from a site of O, with 3 Sn at 2.11 Å. From it, that site's other neighbours are 4 O at 2.59 (×2) and 2.90 (×2) Å. One Sb lies 0.11 Å outwards and 0.17 Å sideways from a site of Sn, with 3 O at 2.05 (×2) and 2.25 Å. Those two sites are 2.21 Å apart. The sheet bends by 0.2 Å across the cell."}, {"method": "r²SCAN+rVV10, roughly, in the small cell", "above_the_lowest_eV": 0.04, "net_spin_μB": 1, "structure": "One O lies 0.91 Å along the normal and 0.66 Å sideways from a site of O, with 1 Sb at 2.04 Å and 2 Sn at 2.16 Å. From it, that site's other neighbours are 4 O at 2.54 (×2) and 2.97 (×2) Å and 1 Sn at 3.25 Å. One Sb lies 0.28 Å inwards and 0.21 Å sideways from a site of Sn, with 4 O at 2.04, 2.18 (×2) and 2.21 Å. Those two sites are 2.21 Å apart."}, {"method": "r²SCAN+rVV10, roughly, in the small cell", "above_the_lowest_eV": 0.07, "net_spin_μB": 1, "structure": "One Sb lies 0.35 Å outwards and 0.14 Å sideways from a site of Sn, with 2 O at 2.00 Å. From it, that site's other neighbours are 2 O at 3.07 and 3.09 Å. The sheet bends by 0.2 Å across the cell."}, {"method": "r²SCAN+rVV10, roughly, in the small cell", "above_the_lowest_eV": 0.73, "net_spin_μB": 1, "structure": "One Sb lies 0.40 Å inwards and 0.17 Å sideways from a site of Sn, with 4 O at 2.16 (×2) and 2.21 (×2) Å."}], "run_times": ["r²SCAN+rVV10 single point in our DFT code (64 atoms): 26 s on 4 vCPUs (AMD EPYC).", "r²SCAN+rVV10 rough relaxations of the search, up to eight in turn, in our DFT code, 18 runs (64 atoms): 89 to 4,343 s each on 4 vCPUs (AMD EPYC, Intel Xeon).", "relaxations with a learned potential, and not DFT (64 atoms): 16 s on one shared H100.", "relaxations with the learned potential PET-MAD, and not DFT (64 atoms): 159 s on 16 vCPUs (AMD EPYC).", "r²SCAN+rVV10 single point in our DFT code, 6 runs (100 atoms): 32 to 104 s each on 16 vCPUs (AMD EPYC, Intel Xeon).", "r²SCAN+rVV10 relaxation in our DFT code, 14 runs (100 atoms): 58 to 454 s each on 16 vCPUs (AMD EPYC, Intel Xeon).", "HSE06 single point in our DFT code (100 atoms): 16 s on one H200.", "HSE06 relaxation in our DFT code, 6 runs (100 atoms): 167 to 518 s each on 16 vCPUs (AMD EPYC, Intel Xeon).", "HSE06 relaxation in our DFT code, 9 runs (100 atoms): 14 to 76 s each on one H200.", "HSE06 relaxation in our DFT code (100 atoms): 16 s on one H100.", "HSE06 search for a lower electronic state in our DFT code, 4 runs (100 atoms): 28 to 44 s each on one H200.", "r²SCAN+rVV10 search for a lower electronic state in our DFT code, 6 runs (100 atoms): 91 to 220 s each on 16 vCPUs (AMD EPYC, Intel Xeon).", "screened hybrid single point in our DFT code (100 atoms): 31 s on one H200.", "screened hybrid single point with a search for a lower electronic state in our DFT code, 4 runs (100 atoms): 33 to 105 s each on one H200.", "rev-vdW-DF2 single point in our DFT code (100 atoms): 28 s on 16 vCPUs (AMD EPYC).", "rev-vdW-DF2 relaxation with a search for a lower electronic state in our DFT code, 4 runs (100 atoms): 67 to 333 s each on 16 vCPUs (AMD EPYC, Intel Xeon).", "r²SCAN+rVV10 spin–orbit single point in our DFT code (100 atoms): 14 s on one H100.", "r²SCAN+rVV10 spin–orbit single point with a search for a lower electronic state in our DFT code, 4 runs (100 atoms): 11 to 27 s each on one H200.", "HSE06 search for a lower electronic state in our DFT code, 2 runs (100 atoms): 1,217 to 1,655 s each on 16 vCPUs (Intel Xeon)."]}